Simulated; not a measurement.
{"formula": "SnAsTe3", "space_group": "R3m", "property": "optical response and colour of a metal", "method": {"name": "r²SCAN+rVV10", "program": "dft", "known_error": "In our tests on 21 metals, its reflectance near 633 nm missed the measured one by 4 percentage points in the median, but by 19 to 28 in copper, TiN and AuAl₂, and in an earlier test by 38 in VN."}, "notes": ["The spectrum is that of independent particles, without local fields or spin–orbit coupling. The free electrons' damping isn't calculated, but taken as 0.1 eV. The transitions between bands are smeared by 0.1 eV, and their lifetimes, which would smooth peaks and dips, are left out.", "A reflectance is a flat surface's at normal incidence, and the colour is that of its mirror reflection in daylight. They and ε are means over polarisations. The film is free-standing and has that mean ε, and the sunlight is AM1.5G. The sphere is far smaller than the wavelength, and a value for a range is a mean over photon energy.", "Local fields would change ε most for light polarised perpendicular to its layers.", "The lowest plasmon is taken as the first energy at which ε₁ rises through zero with an ε₂ under 2, or under 5 if that zero is sharp. The strongest peak of energy loss can lie far higher. Over 8 eV ε₁ often grazes zero, so the plasmon can be many eV wide, and another zero could have counted. Its energy hasn't been tested against measurement."], "structure": {"cell": {"a": 4.131, "c": 30.296}, "sites": [["Sn", "3a", 0, 0, 0], ["As", "3a", 0, 0, 0.2061], ["Te", "3a", 0, 0, 0.3897], ["Te", "3a", 0, 0, 0.5995], ["Te", "3a", 0, 0, 0.8213]], "relaxed_in": "r²SCAN+rVV10", "starting_structure": "a calculated one, made by putting other elements into a structure from the Materials Project or the Crystallography Open Database and relaxing it with the learned potential PET-OMat"}, "values": {"unscreened_plasma_energy_of_free_electrons_eV": 3.35, "least_unscreened_plasma_energy_over_polarisations_eV": 3.17, "polarisation_of_plasmon_and_onset": "none, as they are those of the mean ε", "lowest_plasmon_eV": 16.71, "interband_onset_eV": 0.52, "reflectance_percent": {"450 nm": 70, "550 nm": 62, "633 nm": 63, "650 nm": 63}, "permittivity_at_633_nm": {"ε1": 4.0, "ε2": 39}, "interband_ε2": {"0.5 eV": 0.55, "0.75 eV": 39, "1 eV": 38, "1.25 eV": 25, "1.5 eV": 30, "2 eV": 37, "3 eV": 20, "5 eV": 3.2}, "colour_CIELAB": {"L*": 83, "a*": 2, "b*": -6, "C*": 6}, "sunlight_absorbed_by_an_opaque_piece_percent": 39, "daylight_through_a_10_nm_film_percent": 11, "width_of_hyperbolic_range_eV": 0.0, "absorption_of_a_small_sphere_in_water_um2_per_um3": {"400 to 700 nm": 7.8, "700 to 1350 nm": 3.0}, "mean_interband_ε2_from_800_to_2500_nm": 29}, "ground_state": {"method": "r²SCAN+rVV10", "program": "dft", "energy_above_hull_meV_per_atom": 26, "magnetic_order": "none"}, "notes_on_the_results": {"notes": ["The free electrons' plasma energy is 3.35 eV (3.4 across c and 3.2 along c). The mean ε₁ first rises through zero at 0.47 eV, but with an ε₂ of 11 that is too damped to count as a plasmon. The lowest zero that is sharp, or has little loss, is the plasmon at 16.71 eV.", "Up to 8 eV, the mean ε₂ of the transitions between bands has local peaks of 51 at 0.9 eV and 42 at 1.8 eV. It first reaches 1 at 0.52 eV. A clear window, in which it stays under 1 just above the plasmon, is looked for only where the plasmon lies under 5 eV.", "The absorption of a small sphere of it in water has no strong, clear peak between 0.5 and 5 eV, but rises to 158 μm² per μm³ by 5 eV. The sphere's plasmon needs ε₁ near −3.5 and a small ε₂.", "From 2.01 eV to 2.46 eV, ε₁ is negative for one polarisation and positive for another, and that is the widest of several such stretches. But to count as hyperbolic it has to be larger in size than ε₂ in both, and no such range is 0.05 eV wide. Within that stretch it comes nearest at 2.40 eV, where ε is −3.7 + 31i across c and 6.1 + 46i along c."]}, "run_times": {"this_property": ["r²SCAN+rVV10 single point with independent-particle optics (5 atoms, 512 k-points, 80 bands, k·p interpolation between the k-points): 57 s on 4 vCPUs (AMD EPYC)."]}}